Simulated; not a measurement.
{"formula": "Cs2WF6", "space_group": "P-3m1", "property": "effective masses", "method": {"name": "r²SCAN+U without spin–orbit coupling or phonons, as the bare bands' conductivity masses, averaged over each edge's carriers at 300 K", "program": "The DFT code and BoltzTraP2 26.3.1"}, "notes": ["A carrier's mass is the harmonic mean over directions.", "The distance to the next band is the least at one k-point, among the states within 0.1 eV of the edge.", "A density-of-states mass is that of one band with both spins which would hold as many carriers.", "Spin–orbit coupling on its heavy atoms can change the masses markedly.", "The moments are held in their order, which a real crystal may have lost at 300 K. Another order, even of nearly the same energy, can halve or double a heavy mass.", "These masses can depend strongly on the U, and with the same U two codes differed by a quarter in one of our tests. Real carriers in such a crystal may hop as small polarons, which are left out.", "The remaining notes are on the crystal's structure and ground state.", "The gap in r²SCAN+U may be too narrow, but a U on Mo or W can also open a gap in a crystal that is really a metal.", "The magnetic orders were compared without spin–orbit coupling, which is strong on W, and can change which is lowest.", "r²SCAN+U can choose the wrong magnetic order, or give one to a crystal that really has none."], "caution": "Some of these results are doubtful; see the notes after them.", "values": {"electron_mass_mₑ": 17, "electron_masses_by_direction_mₑ": {"in the ab plane": 40, "along c": 7.9}, "electron_density_of_states_mass_mₑ": 7.7, "effective_density_of_conduction_states_at_300_K_per_cm3": 5.4e+20, "conduction_bottom_at": "Γ", "distance_to_the_next_conduction_band_of_its_spin_eV": 2.22, "distance_to_the_conduction_bottom_of_the_other_spin_eV": 0.89, "hole_mass_mₑ": 33, "hole_masses_by_direction_mₑ": {"in the ab plane": 30, "along c": 40}, "hole_density_of_states_mass_mₑ": 17, "effective_density_of_valence_states_at_300_K_per_cm3": 1.7e+21, "valence_top_at": "M", "distance_to_the_next_valence_band_of_its_spin_eV": 0.0, "distance_to_the_valence_top_of_the_other_spin_eV": "over 3"}, "structure": {"cell": {"a": 6.288, "c": 5.029}, "sites": [["Cs", "2d", "1/3", "2/3", 0.2978], ["W", "1a", 0, 0, 0], ["F", "6i", 0.15, 0.85, 0.7765]], "relaxed_in": "r²SCAN+U (U = 3 eV on W)", "starting_structure": "a calculated one, made by putting other elements into a structure from the Materials Project or the Crystallography Open Database and relaxing it with the learned potential PET-OMat"}, "ground_state": {"method": "r²SCAN+U", "program": "dft", "energy_above_hull_meV_per_atom": 0, "magnetic_order": "ferromagnetic", "kind_of_order_is_decided_in_this_method": false}, "notes_on_the_results": {"notes": ["Holes, whose edge lies at M: 30.0 mₑ in the ab plane and 40.0 along c, with a harmonic mean of 32.8. Their density-of-states mass, that of one band with both spins which would hold as many carriers as all their valleys do, is 16.7 mₑ. At the edge's own wavevector, the next band of its spin lies 0.08 eV lower. Among the states within 0.1 eV of the edge, that vertical distance falls to zero. The other spin's edge lies about 3.81 eV lower.", "The remaining notes are on the crystal's structure and ground state.", "The lowest calculated mixture of competing phases rests on the fitted energy of W, with which that metal's compounds are usually off by 0.1 eV for each of its atoms, and seldom by over 0.3. Alloys and other metal-rich compounds of W are left out in r²SCAN+U, and one of them might lower the mixture.", "The magnetic order is undecided, since the lowest states are too close to rank with confidence."], "on_the_method": {"known_error": "We have no test on magnets or on bands as narrow as its electrons' and holes', whose masses depend strongly on the functional and the U, and whose real carriers often hop as small polarons."}}, "run_times": {"this_property": ["r²SCAN+U single point with band energies, 4 runs (9 atoms, 252 k-points, spin-polarised): from 8 s (bands at 51 k-points) to 16 s (bands at 320 k-points) on 16 vCPUs (AMD EPYC), summing to 48 s.", "BoltzTraP2, band interpolation and Boltzmann transport (9 atoms, 3 bands, 71 irreducible k-points): 4 s on 4 vCPUs (AMD EPYC).", "Together these used 13 vCPU-minutes."]}}